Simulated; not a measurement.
{"formula": "Ti3Ni2Pd3", "space_group": "Immm", "property": "magnetic ground state among collinear orders", "method": {"name": "r²SCAN", "program": "dft", "known_error": "On metals with no moment on V to Ni or in an f shell in our tests, it told rightly whether a magnet has a net moment or is an antiferromagnet in 4 of 7, gave moments to 7 of 18 that have no magnetic order, and made weak magnets' moments several times too large. Its competing phases and elements may have used any of our builds. Put on one zero, their energies agreed within 0.13 meV per atom in nine of ten, but about one magnetic run in fifty ended in another state."}, "notes": ["The moments are spins alone, and a site's is that within a sphere whose radius is about 0.4 of its atom's shortest bond.", "A label such as Ti1 counts that element's sites, in the structure's order.", "r²SCAN can give a metal moments that are too large, or that the real one lacks, and can choose the wrong order."], "caution": "Some of these results are doubtful; see the notes after them.", "values": {"magnetic_order": "antiferromagnetic", "kind_of_order_is_decided_in_this_method": false, "net_moment_μB_per_formula_unit": 0.0, "site_moments_μB": {"Ti1": [0.71, -0.71], "Ti2": [0.16, -0.16]}, "list_of_orders": [{"order": "the ground state's order (spins opposed in all of the Ti1–Ti1 pairs at 3.69 Å, none at 3.87 Å and half at 8.32 Å)", "energy_meV_per_magnetic_atom": -8.8}, {"order": "spins opposed in all of the Ti1–Ti1 pairs at 3.69 Å, all at 3.87 Å and half at 8.32 Å", "energy_meV_per_magnetic_atom": -4.2}, {"order": "spins opposed in none of the Ti1–Ti1 pairs at 3.69 Å, none at 3.87 Å and all at 8.32 Å", "energy_meV_per_magnetic_atom": -0.2}, {"order": "parallel spins", "energy_meV_per_magnetic_atom": 0}]}, "structure": {"cell": {"a": 3.689, "b": 3.871, "c": 15.767}, "sites": [["Ti", "2a", 0, 0, 0], ["Ti", "4j", 0.5, 0, 0.3569], ["Ni", "4i", 0, 0, 0.2509], ["Pd", "2c", 0.5, 0.5, 0], ["Pd", "4j", 0.5, 0, 0.1288]], "relaxed_in": "r²SCAN", "starting_structure": "a calculated one from the Alexandria database"}, "ground_state": {"method": "r²SCAN", "program": "dft", "energy_above_hull_meV_per_atom": 61}, "notes_on_the_results": {"notes": ["By their coarse meshes of k-points, the list's energies can be several meV off.", "The magnetic order is undecided, since the lowest states are too close to rank with confidence. One of them has a net moment of 1.6 μB per formula unit, and the values are for another. Spins are opposed in all of the Ti1–Ti1 pairs at 3.69 Å and in none at 3.87 Å. The spins form alternating (101) layers, 3.6 Å apart.", "This is the lowest state found from six collinear starts. The list's distances and energies, per magnetic atom, are from rougher runs with fewer k-points, on the structure relaxed from parallel spins. With the full k-points, and relaxed only where that promised a gain, this state lies 3.3 meV per magnetic atom below parallel spins. Relaxing this order promised next to no gain, so its structure is the one to which the parallel start relaxed. The list leaves out further states, from +12.2 up. The atoms that count as magnetic here are 1/3 of the Ti."]}}